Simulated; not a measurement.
{"step": "a step that breaks Zn51–O226, O119–Hf171, Hf147–O229, Hf166–O207 and O264–H266 and forms In18–O226, Zn30–O264, Hf179–O198 and O263–H266, which the search gave in place of In–O + H₂O → In–OH + H–O", "site": "one of the stack's own In–O bonds", "place": "0.7 Å into the amorphous InGaZn₄O₇ from interface 2, amorphous InGaZn₄O₇ over amorphous HfO₂", "stack": "amorphous HfO₂ on amorphous InGaZn₄O₇", "model": "The clean cell has 263 atoms and is 11.0 × 11.0 Å in the plane. It repeats 14 Å of amorphous InGaZn₄O₇ and 12 Å of amorphous HfO₂, with no vacuum. The periodic stack has 14 Å of amorphous InGaZn₄O₇ and 12 Å of amorphous HfO₂, with two abrupt interfaces and no hydrogen. Both glasses were melted and quenched together, with walls to keep their cations from mixing, on the learned potential NEP89, and then annealed on the learned potential PET-MAD, while a restraint kept the layers from polarising along the normal. This one was chosen from 10 that r²SCAN relaxed, by their energies, gaps, built-in fields and odd coordinations. r²SCAN aged it by keeping whichever of 560 local disturbances lowered it, and relaxed its atoms and its period at a fixed area. It is one model of many possible local structures.", "method": "Plane-wave PAW DFT in our DFT code, with waves that fade out about a cutoff of 510 eV and end at 561, the one k-point (¼, ¼, ¼) and 0.01 eV of Gaussian smearing. A model of springs sketched routes for this step, with its possible partners and the sides from which they meet. A learned potential followed those, and proposed 2 routes. The meta-GGA r²SCAN took a single point at each one's top, and relaxed the ends of each, with all atoms free in a fixed lattice. It ran a climbing-image nudged elastic band of five inner images on 1 of them. The screened hybrid HSE06 then relaxed that route's ends and band again. The values in the double range-separated hybrid HISS are single points on HSE06's structures. The values in r²SCAN+rVV10 and the GGA RPBE are single points on r²SCAN's structures. The periodic images of each stage's fitted dipole are removed by this study's own model of layered dielectrics. Every functional's start, top and end were solved with a search for lower electronic states. This is one step at one site of one model, and another mechanism can be lower. The energies have no vibrations, tunnelling or temperature.", "known_errors": "Against 10 measured activation energies of H₂'s reaction with dangling bonds and of the H's loss, with zero-point terms, HSE06 was 0.35 eV off on average (16% of their size). That missed our marks, but beat predicting no change between like cases. The others' mean misses were: HISS 0.36 eV (17%), r²SCAN 0.39 eV (18%). At the Si and Ge of a channel, its barriers counted from H₂ in the gas were on average 0.33 eV too low (21%), and its energies to free an H atom 0.48 eV too high (18%). Some of the measured barriers count from H₂ dissolved in the oxide, which could move that first error by 0.1 eV (6%) either way. Those are all in Si, SiGe, SiC or SiO₂, and no other material's, passivant's or step's energy was checked. In 162 cases drawn at random, a wider search from another seed found a top over 0.1 eV lower in r²SCAN for 11, by up to 1.05 eV (65% of its barrier). In 124 cases, VASP's r²SCAN barrier on the same structures differed by 0.01 eV on average (0.9%).", "notes": ["The path was begun for the named step, so a more direct one between these ends can be much lower.", "In HSE06 and r²SCAN no part of the molecule ends on the bond's own In18.", "The two paths differ in whether Zn38–O209 changes, so some of the functionals' spread may come from that."], "conventions": "The reaction energy is the end's less the start's. Each is this route's own local minimum, with the reactants or the products side by side, and their lowest form can lie well under it. Atoms keep their numbers in the clean stack, but for added ones and the site's own H, which follow those, and z runs across the layers. Each near atom is given in one periodic image, so a bond may cross the cell's edge. An IAO charge is an atom's charge in our DFT code's intrinsic atomic orbitals.", "bonds_in_HSE06": {"broken": ["Zn51–O226", "O119–Hf171", "Hf147–O229", "Hf166–O207", "O264–H266"], "formed": ["In18–O226", "Zn30–O264", "Hf179–O198", "O263–H266"]}, "barrier_eV": {"HSE06": 0.56, "HISS": 0.62, "r²SCAN": 0.47, "r²SCAN+rVV10": 0.47, "RPBE": 0.38}, "reverse_barrier_eV": {"HSE06": 0.44, "HISS": 0.43, "r²SCAN": 0.45, "r²SCAN+rVV10": 0.45, "RPBE": 0.49}, "reaction_energy_eV": {"HSE06": 0.12, "HISS": 0.19, "r²SCAN": 0.02, "r²SCAN+rVV10": 0.01, "RPBE": -0.11}, "eV over the neutral site alone and H₂O in the gas": {"start": {"HSE06": -0.2, "HISS": -0.38, "r²SCAN": -0.43, "r²SCAN+rVV10": -0.69, "RPBE": 0.7}, "top": {"HSE06": 0.36, "HISS": 0.24, "r²SCAN": 0.04, "r²SCAN+rVV10": -0.23, "RPBE": 1.08}, "end": {"HSE06": -0.08, "HISS": -0.19, "r²SCAN": -0.41, "r²SCAN+rVV10": -0.68, "RPBE": 0.59}}, "agreement_of_the_functionals": {"spread_of_the_barrier": "0.24 eV, or 43% of HSE06's barrier", "all_give_the_reaction_energy_one_sign": false}, "paths": {"HSE06": {"distance_along_it_angstrom": [0.0, 1.08, 1.9, 2.73, 3.7, 4.57, 5.39], "uncorrected_energy_eV": [0.0, 0.11, 0.33, 0.3, 0.57, 0.3, 0.15], "lengths_angstrom": {"In18–O226": [2.89, 2.86, 2.88, 2.8, 2.67, 2.58, 2.42], "In18–O264": [3.29, 3.22, 3.27, 3.23, 3.26, 3.27, 3.08], "Zn30–O264": [3.62, 3.14, 2.69, 2.14, 2.05, 2.04, 2.03], "Zn51–O226": [2.14, 2.18, 2.25, 2.45, 2.52, 2.55, 2.65], "O119–Hf171": [2.75, 3.04, 3.08, 3.14, 3.15, 3.15, 3.19], "Hf147–O229": [2.5, 2.75, 2.78, 2.81, 2.85, 2.85, 2.91], "Hf166–O207": [2.56, 2.74, 2.83, 2.99, 3.01, 3.01, 3.09], "Hf179–O198": [3.07, 2.86, 2.82, 2.63, 2.62, 2.63, 2.45], "O263–H266": [1.73, 1.52, 1.04, 1.01, 0.97, 0.97, 0.96], "O264–H266": [0.98, 1.02, 1.46, 1.55, 2.24, 3.14, 3.48]}}, "r²SCAN": {"distance_along_it_angstrom": [0.0, 0.89, 1.85, 2.7, 3.65, 4.47, 5.31], "uncorrected_energy_eV": [0.0, 0.08, 0.29, 0.25, 0.48, 0.22, 0.05], "lengths_angstrom": {"In18–O226": [2.88, 2.84, 2.87, 2.76, 2.62, 2.53, 2.39], "In18–O264": [3.29, 3.25, 3.28, 3.22, 3.22, 3.23, 3.02], "Zn30–O264": [3.58, 3.17, 2.64, 2.12, 2.04, 2.03, 2.03], "Zn38–O209": [3.07, 2.91, 2.82, 2.56, 2.49, 2.47, 2.27], "Zn51–O226": [2.14, 2.19, 2.29, 2.51, 2.59, 2.62, 2.7], "O119–Hf171": [2.8, 3.03, 3.08, 3.14, 3.15, 3.15, 3.18], "Hf147–O229": [2.52, 2.73, 2.78, 2.83, 2.87, 2.87, 2.92], "Hf166–O207": [2.57, 2.72, 2.82, 2.99, 3.02, 3.02, 3.1], "Hf179–O198": [3.01, 2.83, 2.77, 2.6, 2.59, 2.6, 2.45], "O263–H266": [1.73, 1.57, 1.04, 1.01, 0.97, 0.97, 0.97], "O264–H266": [0.99, 1.01, 1.48, 1.56, 2.2, 3.08, 3.46]}}}, "hydrogen's_vibrations_in_r²SCAN": {"moving_atoms_with_all_others_held": ["H266"], "harmonic_modes_per_cm": {"start": [866, 1242, 3176], "top": ["388i", 1000, 3527], "end": [549, 829, 3608]}, "zero_point_energy_to_add_eV": {"barrier": {"H": -0.047, "D": -0.033}, "reverse_barrier": {"H": -0.028, "D": -0.02}, "reaction_energy": {"H": -0.019, "D": -0.013}}}, "rates": {"about": "Estimates as (kT/h) exp(−barrier/kT), with any zero-point term above, and with no entropy or tunnelling. They are for atoms that already lie as at that end, so the supply of a reactant isn't in them. A barrier under 0.15 eV has none, nor has a path with no top between its ends, or an end that is held or that lies over a dip. The isotope ratio is from the harmonic partition functions of the modes above. An error of 0.1 eV is a factor of 18 at 125 °C, and of 6 at 400 °C.", "forward at 125 °C": {"log10_per_second": {"HSE06": 6.4, "HISS": 5.7, "r²SCAN": 7.6, "r²SCAN+rVV10": 7.6, "RPBE": 8.7}, "spread_in_decades": 3.0, "rate_over_that_with_D_for_every_moving_H": 1.6}, "forward at 400 °C": {"log10_per_second": {"HSE06": 9.3, "HISS": 8.9, "r²SCAN": 10.0, "r²SCAN+rVV10": 10.0, "RPBE": 10.7}, "spread_in_decades": 1.8, "rate_over_that_with_D_for_every_moving_H": 1.4}, "reverse at 125 °C": {"log10_per_second": {"HSE06": 7.7, "HISS": 7.8, "r²SCAN": 7.6, "r²SCAN+rVV10": 7.6, "RPBE": 7.1}, "spread_in_decades": 0.7, "rate_over_that_with_D_for_every_moving_H": 1.5}, "reverse at 400 °C": {"log10_per_second": {"HSE06": 10.1, "HISS": 10.1, "r²SCAN": 10.0, "r²SCAN+rVV10": 10.0, "RPBE": 9.7}, "spread_in_decades": 0.4, "rate_over_that_with_D_for_every_moving_H": 1.5}}, "electrons_in_HSE06": {"gap of amorphous InGaZn₄O₇, eV": 2.47, "start": {"iao_charges": {"O264": -0.72, "H265": 0.37, "H266": 0.36, "In18": 1.06, "O263": -0.87}}, "top": {"iao_charges": {"O264": -0.95, "H265": 0.36, "H266": 0.38, "In18": 1.06, "O263": -0.82}}, "end": {"iao_charges": {"O264": -0.95, "H265": 0.36, "H266": 0.38, "In18": 1.06, "O263": -0.78}}}, "ends_in_HSE06": {"start": [{"atom": "O264", "bonds_angstrom": {"H266": 0.983, "H265": 1.013, "Ga2": 2.06}, "bond_angles_degrees": [98.7, 112.3, 119.8]}, {"atom": "H265", "bonds_angstrom": {"O264": 1.013}}, {"atom": "H266", "bonds_angstrom": {"O264": 0.983}}, {"atom": "In18", "bonds_angstrom": {"O126": 2.017, "O197": 2.04, "O257": 2.145, "O263": 2.174, "O252": 2.335}}, {"atom": "O263", "bonds_angstrom": {"Hf151": 2.157, "In18": 2.174, "Hf148": 2.174}, "bond_angles_degrees": [94.9, 107.2, 151.8]}], "end": [{"atom": "O264", "bonds_angstrom": {"H265": 0.969, "Zn30": 2.03, "Ga2": 2.036}, "bond_angles_degrees": [107.9, 124.3, 126.3]}, {"atom": "H265", "bonds_angstrom": {"O264": 0.969}}, {"atom": "H266", "bonds_angstrom": {"O263": 0.963}}, {"atom": "In18", "bonds_angstrom": {"O126": 2.01, "O197": 2.073, "O257": 2.224, "O263": 2.262, "O252": 2.266, "O226": 2.417}}, {"atom": "O263", "bonds_angstrom": {"H266": 0.963, "In18": 2.262, "Hf148": 2.262, "Hf151": 2.335}, "bond_angles_degrees": [88.5, 96.4, 97.2, 102.9, 122.0, 153.9]}]}, "near_atoms_in_HSE06_angstrom": {"start": {"H266": [-0.43, 1.08, 0.74], "O263": [-1.13, -0.27, -0.09], "H265": [0.79, 1.71, 0.09], "O255": [1.07, 1.39, -1.39], "O264": [0.21, 1.8, 0.92], "Hf151": [-0.74, 0.78, -1.94], "In18": [-0.47, -1.33, 1.68], "O257": [1.3, -2.27, 0.92], "O126": [0.13, 0.06, 3.01], "O211": [-0.16, -0.85, -2.95], "Zn30": [-3.3, 1.13, 1.5], "Hf148": [-2.88, -1.52, -0.42], "O207": [-2.71, -0.05, -2.19], "Ga2": [1.07, 1.63, 2.78], "O242": [3.37, 0.17, -0.45], "O249": [2.71, 0.87, 2.14], "O108": [2.33, -2.05, -1.75], "O226": [-3.3, -0.77, 1.57], "O197": [-1.71, -2.79, 0.98], "O260": [-1.32, 2.84, -1.56], "Hf147": [3.06, 1.76, -2.0], "Hf183": [1.42, -3.63, -0.84], "Zn54": [0.64, 3.48, -1.66], "O99": [2.47, 3.41, -0.79], "O121": [0.56, 3.36, 2.95], "O252": [-1.5, -1.91, 3.7], "Hf166": [-1.78, -1.76, -3.85], "O134": [-2.85, 2.4, 2.79], "Zn27": [-1.39, 3.62, 2.77], "Hf179": [4.39, -1.29, -1.48], "Zn51": [-2.96, -2.61, 2.61], "O198": [4.41, -1.78, 1.55], "O229": [4.93, 0.26, -2.72], "O119": [-4.88, -4.4, -3.13], "Hf171": [5.47, 3.94, -3.38]}, "top, those over 0.1 Å from the start": {"H266": [0.0, 0.0, 0.0], "O263": [-0.74, -0.58, -0.22], "H265": [-0.13, 2.02, 0.45], "O255": [0.93, 1.44, -1.26], "O264": [-0.54, 1.76, 1.28], "Hf151": [-0.73, 0.84, -2.11], "In18": [-0.52, -1.45, 1.89], "O257": [1.29, -2.28, 1.04], "O126": [0.09, -0.01, 3.15], "O211": [-0.12, -0.8, -3.05], "Zn30": [-2.54, 1.32, 1.39], "O207": [-2.66, 0.12, -1.87], "Ga2": [0.89, 1.61, 2.77], "O249": [2.53, 0.91, 2.06], "O108": [2.29, -1.93, -1.59], "O226": [-3.01, -0.55, 1.51], "O197": [-1.82, -2.82, 1.1], "Hf147": [2.91, 1.79, -1.92], "O99": [2.4, 3.49, -0.79], "O252": [-1.55, -1.98, 3.81], "Hf166": [-1.66, -1.83, -3.94], "O134": [-2.84, 2.43, 2.9], "Hf179": [4.4, -1.28, -1.34], "Zn51": [-3.01, -2.71, 2.82], "O198": [4.48, -1.67, 1.25], "O229": [5.11, 0.13, -2.66], "O119": [-4.86, -4.18, -3.11], "Hf171": [5.34, 3.78, -3.37]}, "end, those over 0.1 Å from the start": {"H266": [0.01, -1.2, -0.63], "O263": [-0.75, -0.69, -0.32], "H265": [0.01, 1.7, 0.39], "O255": [0.93, 1.49, -1.27], "O264": [-0.49, 1.7, 1.22], "Hf151": [-0.74, 0.86, -2.07], "In18": [-0.63, -1.3, 1.85], "O257": [1.2, -2.26, 1.02], "O126": [0.04, 0.02, 3.21], "Zn30": [-2.49, 1.4, 1.36], "O207": [-2.69, 0.15, -1.82], "Ga2": [0.85, 1.61, 2.75], "O242": [3.31, 0.28, -0.45], "O249": [2.5, 0.91, 2.07], "O108": [2.23, -1.9, -1.55], "O226": [-2.87, -0.49, 1.46], "O197": [-1.85, -2.81, 1.11], "Hf147": [2.89, 1.81, -1.91], "Zn54": [0.57, 3.56, -1.6], "O99": [2.4, 3.51, -0.78], "O252": [-1.56, -1.98, 3.81], "Hf166": [-1.65, -1.82, -3.95], "O134": [-2.82, 2.45, 2.91], "Hf179": [4.38, -1.28, -1.25], "Zn51": [-3.01, -2.75, 2.84], "O198": [4.42, -1.68, 1.16], "O229": [5.14, 0.09, -2.61], "O119": [-4.87, -4.15, -3.11], "Hf171": [5.34, 3.78, -3.37]}}, "other_routes_in_r²SCAN": ["Its end relaxed to the start's bonds, or most of the way."], "run_times": ["r²SCAN relaxation in our DFT code (263 atoms): 108 s on 16 vCPUs (AMD EPYC).", "r²SCAN single point with a search for lower states in our DFT code, 4 runs (263 to 266 atoms): 173 to 318 s each on 32 vCPUs (AMD EPYC, Intel Xeon).", "sketches of the reaction's routes from a model of springs: 6 s on 2 vCPUs (AMD EPYC).", "searches for saddles and their ends with a learned potential, and not DFT (266 atoms): 51 s on one shared H100.", "r²SCAN single point in our DFT code, 2 runs (266 atoms): 74 to 128 s each on 16 vCPUs (AMD EPYC, Intel Xeon).", "r²SCAN relaxation of a reaction's end in our DFT code, 4 runs (266 atoms): 176 to 822 s each on 16 vCPUs (AMD EPYC, Intel Xeon).", "r²SCAN elastic band in our DFT code (266 atoms): 1,779 s on 32 vCPUs (Intel Xeon).", "HSE06 relaxation in our DFT code (263 atoms): 42 s on one H200.", "HSE06 single point with a search for lower states in our DFT code (263 atoms): 1,211 s on 32 vCPUs (AMD EPYC).", "HSE06 relaxation of a reaction's end in our DFT code, 2 runs (266 atoms): 22 to 29 s each on one H200.", "HSE06 elastic band in our DFT code (266 atoms): 132 s on one H200.", "HSE06 single point with a search for lower states in our DFT code, 3 runs (266 atoms): 60 to 61 s each on one H200.", "HISS single point with a search for lower states in our DFT code, 3 runs (266 atoms): 78 to 145 s each on one H200.", "HISS single point with a search for lower states in our DFT code (263 atoms): 1,617 s on 32 vCPUs (AMD EPYC).", "RPBE single point with a search for lower states in our DFT code, 4 runs (263 to 266 atoms): 89 to 279 s each on 32 vCPUs (AMD EPYC, Intel Xeon).", "r²SCAN+rVV10 single point with a search for lower states in our DFT code, 4 runs (263 to 266 atoms): 108 to 243 s each on 32 vCPUs (AMD EPYC).", "r²SCAN displacements of hydrogen in our DFT code, 3 runs (266 atoms): 232 to 339 s each on 16 vCPUs (AMD EPYC)."]}